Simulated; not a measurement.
{"formula": "Ba2BiS3", "space_group": "Immm", "property": "Bader charges", "method": {"name": "r²SCAN+rVV10, with Bader's analysis of the density", "program": "our DFT code", "known_error": "In our tests on over 100 crystals, our DFT code's and VASP's mean charges of an element differed by 0.01 e in the median, and by about 0.3 e at most, in perchlorates, where our DFT code's match a calculation with all the electrons."}, "notes": ["Sites are numbered by element in the order of the structure's list, and are given only where an element's atoms differ by 0.05 e or more.", "A Bader charge is not an oxidation state: in a salt it's usually smaller, and in an alloy it also counts how the atoms share the space.", "Our own script averages the atoms' charges, and gives any maximum of the density on a bond between two like atoms of a non-metal or metalloid to those atoms.", "Electrons between the atoms, as in an electride, count as an atom's unless the density has a maximum there.", "The values leave out spin–orbit coupling."], "structure": {"cell": {"a": 4.042, "b": 5.3, "c": 16.774}, "sites": [["Ba", "4i", 0, 0, 0.3504], ["Bi", "2a", 0, 0, 0], ["S", "2d", 0.5, 0, 0.5], ["S", "4i", 0, 0, 0.1664]], "relaxed_in": "r²SCAN+rVV10", "starting_structure": "a calculated one from the Alexandria database"}, "values": {"mean_charges_e": {"Ba": 1.48, "Bi": 0.84, "S": -1.27}, "charges_of_unlike_sites_e": {"S1": -1.19, "S2": -1.31}, "mean_basin_volumes_Å3": {"Ba": 27.2, "Bi": 29.4, "S": 32.0}}, "ground_state": {"method": "r²SCAN+rVV10", "program": "our DFT code", "energy_above_hull_meV_per_atom": 73, "magnetic_order": "none"}, "run_times": {"this_property": ["Our DFT code, r²SCAN+rVV10 single point with Bader charges (6 atoms, 480 k-points): 14 s on 4 vCPUs (AMD EPYC)."]}}